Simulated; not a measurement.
{"formula": "TiSnO3", "space_group": "P2_1/m", "property": "point defect", "of": {"defect": "In on Sn's site"}, "method": {"name": "DD-RSH-CAM supercell at one k-point, with the atoms held where r²SCAN+rVV10 left them after a search in PBEsol, and corrected for its size", "program": "VASP 6.6.1, with our DFT code for the band gap and the permittivities, and pydefect 0.10.1 for the correction", "known_error": "Seventeen donors' levels were 0.19 eV from measured ones on average, but the six deeper than 0.1 eV were 0.4 off and the worst 1.7."}, "notes": ["Charges from +1 to −1 were calculated, in a supercell of 60 atoms whose images lie 9.6 Å apart. There, at one mean-value k-point, away from Γ, VASP relaxed eight defect structures with PBEsol, and then, with r²SCAN+rVV10, the best at each charge that the defect held. A relaxation stops, often at its first step in the second functional, once it is predicted to gain under 4 meV more in the first or 8 meV in the second, and that gain is counted. One that runs out of steps may have up to 50 meV left. The size correction (after Kumagai and Oba) uses a static permittivity of 11 to 38 by axis.", "VASP then ran DD-RSH-CAM on three of the defect's structures and on the perfect cell, with the atoms held. Those are the states that were stable in r²SCAN or might become so, and the hybrid hasn't tested any other charge. The valence-band top is the perfect cell's highest level, moved by r²SCAN's step from its k-point to the true top, and the gap of 3.7 eV is DD-RSH-CAM's by our DFT code. These values leave out spin–orbit coupling, which hardly changes the ground state's gap. DD-RSH-CAM's share of exact exchange falls from 100% at short range to 18% at long range, which is the inverse of the crystal's electronic permittivity, and is half way between at 0.4 Å. Where a band edge is made of d levels whose shell isn't full, DD-RSH-CAM's gap can be far too wide: by 1 to 3 eV in the monoxides from MnO to NiO (Liu et al., 2020, J. Phys.: Condens. Matter 32, 015502). In our tests it is 0.7 eV too wide in TiO₂, whose shell is empty, and in LiCoO₂, whose cobalt has no moment, it is 6.5 eV where HSE06 gives 4.2.", "Only the nearest neighbours are listed, so longer bonds may be left out.", "The remaining notes are on the crystal's structure and ground state.", "The gap in r²SCAN+rVV10 is typically 20 to 30% too narrow, by our tests."], "caution": "Some of these results are doubtful; see the notes after them.", "structure": {"cell": {"a": 6.151, "b": 3.658, "c": 6.702, "beta": 111.4}, "sites": [["Ti", "2e", 0.0178, 0.25, 0.1936], ["Sn", "2e", 0.4196, 0.25, 0.7225], ["O", "2e", 0.0532, 0.25, 0.902], ["O", "2e", 0.3091, 0.25, 0.3865], ["O", "2e", 0.8059, 0.25, 0.3269]], "relaxed_in": "r²SCAN+rVV10", "starting_structure": "a calculated one from the Alexandria database"}, "values": {"host_band_gap_eV": 3.71, "stable_charges": [1, 0, -1], "transition_levels": [{"charges": "+1/0", "above_valence_band_eV": 1.59, "below_conduction_band_eV": 2.12}, {"charges": "0/-1", "above_valence_band_eV": 1.62, "below_conduction_band_eV": 2.09}]}, "ground_state": {"method": "r²SCAN+rVV10", "program": "our DFT code", "energy_above_hull_meV_per_atom": 68, "magnetic_order": "none"}, "notes_on_the_results": {"notes": ["As the Fermi level rises through the gap, the defect's charge goes from +1 to 0, then −1. (+1/0) lies 1.59 eV above the valence-band top and 2.12 eV below the conduction-band bottom. (0/−1) lies 1.62 eV above the valence-band top and 2.09 eV below the conduction-band bottom.", "Counting from the valence-band top, the study from r²SCAN+rVV10's energies, in HSE06's gap of 3.1 eV, has (+1/0) at 1.18 eV; (0/−1) at 1.25 eV. That puts (+1/0) 1.91 eV and (0/−1) 1.83 eV below HSE06's conduction-band bottom.", "At a charge of −1, it has 5 O at 2.33 to 2.82 Å, where Sn had 5 O at 2.10 to 2.75 Å. At a charge of 0, with one unpaired electron and 55% of the atoms' spin on one In, it has 5 O at 2.15 to 2.55 Å, where Sn had 3 O at 2.10 to 2.25 Å. At a charge of +1, it has 5 O at 2.05 to 2.31 Å, where Sn had 3 O at 2.10 to 2.25 Å, and lies 0.4 Å off the site.", "The charge 0 is stable by only 0.02 eV, which is within this method's error, so it may not be stable at all.", "The remaining notes are on the crystal's structure and ground state.", "Another structure of this formula, one from the Materials Project in space group R-3, lies 41 meV per atom below the crystal."]}, "run_times": {"this_property": ["Our DFT code, r²SCAN DFPT permittivity and Born charges with their ground state (10 atoms, 96 k-points, further k-points of its own for the field's response): 15 s on 16 vCPUs (AMD EPYC).", "Our DFT code, RPA@r²SCAN dielectric matrix at one q-point with its ground state (10 atoms, 9 k-points, 1,260 empty bands, 150 eV screening cutoff): 14 s on 16 vCPUs (AMD EPYC).", "Our DFT code, DD-RSH-CAM single point (10 atoms, 80 k-points): 41 s on 16 vCPUs (Intel Xeon).", "Our DFT code, DD-RSH-CAM's screened stand-in single point with band energies (10 atoms, 80 k-points, bands at 5 k-points): 87 s on 16 vCPUs (Intel Xeon).", "Our DFT code, r²SCAN single point, 2 runs (10 atoms): 5 s (80 k-points) and 7 s (270 k-points) on 4 vCPUs (AMD EPYC).", "Our DFT code, r²SCAN single point with band energies, 2 runs (10 atoms, 80 k-points): 5 s (bands at 19 k-points) and 9 s (bands at 138 k-points) on 4 vCPUs (AMD EPYC).", "Our DFT code, HSE06 single point with band energies (10 atoms, 80 k-points, bands at 5 k-points): 61 s on 16 vCPUs (AMD EPYC).", "Our DFT code, r²SCAN single point with band energies (10 atoms, 128 k-points, bands at 4 k-points): 8 s on 4 vCPUs (AMD EPYC).", "Our DFT code, r²SCAN DFPT Γ-point phonons, permittivity and Born charges with their ground state (10 atoms, 96 k-points, further k-points of its own for the field's response): 33 s on 16 vCPUs (Intel Xeon).", "pydefect, finite-size charge corrections, 9 runs: 2 to 3 s each on 4 vCPUs, summing to 24 s.", "Its runs, timed or not, include those on the perfect crystal, and the semilocal search for the defect's structures."]}}